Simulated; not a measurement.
{"formula": "LaCo2AsN", "space_group": "Cmcm", "property": "Raman spectrum", "method": {"name": "harmonic modes at Γ, from force constants by displacements in r²SCAN", "program": "The DFT code, with our own scripts for the modes and their symmetries", "known_error": "In our tests on 8 metals, half of 23 measured Raman lines were met within 2.1%, but three were 13 to 15% off."}, "notes": ["Only a few kinds of bond are examined in naming a mode's motion, so it may also stretch others.", "The lines' areas aren't calculated.", "Scattering by magnons is left out.", "The k-points can move a metal's low modes far: in our tests a denser mesh raised one by half in one metal, and made a large imaginary one real in another.", "Wavevectors q are in the reciprocal axes of the conventional cell.", "The remaining notes are on the crystal's structure and ground state.", "r²SCAN can give a metal moments that are too large, or that the real one lacks, and can choose the wrong order.", "r²SCAN puts the magnetic metals Cr, Fe and Co too low in energy beside many of their compounds, so this crystal's energy above the hull may be too high."], "caution": "Some of these results are doubtful; see the notes after them.", "structure": {"cell": {"a": 3.768, "b": 11.085, "c": 7}, "sites": [["La", "4c", 0, 0.4581, 0.25], ["Co", "8f", 0, 0.1671, 0.0521], ["As", "4c", 0, 0.7306, 0.25], ["N", "4a", 0, 0, 0]], "relaxed_in": "r²SCAN", "starting_structure": "a calculated one from the Materials Project"}, "values": {"lines_allowed_by_symmetry": 12, "strongest_line_cm-1": null, "strongest_line_percent_of_area": null, "strongest_line_efficiency_1e-9_per_cm_per_sr": null, "total_efficiency_1e-9_per_cm_per_sr": null, "lines": [{"frequency_cm-1": 100, "symmetry": "B1g", "kinetic_energy_and_motion": "La 92%"}, {"frequency_cm-1": 106, "symmetry": "Ag", "kinetic_energy_and_motion": "La 82%, As 15%"}, {"frequency_cm-1": 114, "symmetry": "B3g", "kinetic_energy_and_motion": "Co 42%, As 31%, La 27%"}, {"frequency_cm-1": 132, "symmetry": "B1g", "kinetic_energy_and_motion": "Co 60%, As 32%; turns Co₂N groups"}, {"frequency_cm-1": 153, "symmetry": "B3g", "kinetic_energy_and_motion": "La 54%, Co 32%"}, {"frequency_cm-1": 156, "symmetry": "B2g", "kinetic_energy_and_motion": "Co 100%; turns Co₂N groups"}, {"frequency_cm-1": 164, "symmetry": "Ag", "kinetic_energy_and_motion": "Co 68%, As 31%; turns Co₂N groups"}, {"frequency_cm-1": 195, "symmetry": "B3g", "kinetic_energy_and_motion": "Co 67%, As 20%; stretches Co–As"}, {"frequency_cm-1": 223, "symmetry": "Ag", "kinetic_energy_and_motion": "Co 72%, As 19%; stretches Co–N symmetrically"}, {"frequency_cm-1": 227, "symmetry": "B1g", "kinetic_energy_and_motion": "As 63%, Co 36%; stretches Co–As"}, {"frequency_cm-1": 243, "symmetry": "Ag", "kinetic_energy_and_motion": "Co 58%, As 35%; stretches Co–As"}, {"frequency_cm-1": 255, "symmetry": "B3g", "kinetic_energy_and_motion": "Co 59%, As 36%; stretches Co–N symmetrically"}], "optical_modes_by_where_symmetry_allows_them": {"Raman": "4Ag + 3B1g + B2g + 4B3g", "infrared": "5B1u + 5B2u + 3B3u", "neither Raman nor infrared": "2Au"}}, "ground_state": {"method": "r²SCAN", "program": "dft", "energy_above_hull_meV_per_atom": 19, "magnetic_order": "antiferromagnetic"}, "notes_on_the_results": {"notes": ["In r²SCAN the crystal has no gap, so any laser would be in resonance.", "Its harmonic spectrum, by frozen waves, has a mode of 1035i cm⁻¹ at q = (1/2, 0, 0). Harmonic force constants are symmetric, but those from this crystal's frozen waves depart from that by up to 8.8 eV/Å², where under 0.01 is usual. So the waves' forces are unsound, perhaps because the electrons didn't keep one state as the atoms moved, and they don't show whether the crystal would distort. The same may have spoilt the numbers here. r²SCAN can invent an imaginary mode in a magnetic metal: in our test it gave a stable ferromagnet (hcp Co) a large one, in two programs."]}, "run_times": {"this_property": ["r²SCAN finite-difference Γ-point phonons with their ground state (10 atoms, 600 k-points, spin-polarised): 32 min on 16 vCPUs (AMD EPYC)."]}}